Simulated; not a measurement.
{"formula": "Ag2PdO2", "space_group": "Immm", "property": "the band gap in the modified Becke–Johnson potential, a semilocal stand-in for a hybrid", "method": {"name": "the mBJ potential, starting from the crystal as relaxed in r²SCAN", "program": "VASP 6.6.1", "run_in": "mBJ", "in_general": "Tran and Blaha's potential (2009) is made for gaps. It is self-consistent on the ground state's structure and magnetic order, without spin–orbit coupling. In our tests against measured gaps, it erred by 0.2 eV without bias for 29 common s–p semiconductors, where r²SCAN was 0.55 too low. mBJ averaged 0.7 too low for wide-gap insulators, 0.4 for empty d shells and 1.3 for copper(I). Open d shells can be far off. VASP gives the potential and its levels, and our own scripts find the band edges.", "caveats": ["The authors of mBJ fitted its two parameters to the measured band gaps of 23 solids, and this crystal may have been among them."]}, "structure": {"cell": {"a": 3.01, "b": 4.554, "c": 9.938}, "sites": [["Ag", "4i", 0, 0, 0.3576], ["Pd", "2a", 0, 0, 0], ["O", "4j", 0.5, 0, 0.1392]], "relaxed_in": "r²SCAN", "starting_structure": "a measured one from the Crystallography Open Database"}, "values": {"band_gap_in_mBJ_in_eV": 0.95, "excess_of_the_least_direct_gap_over_the_band_gap_in_mBJ_in_eV": 0.95}, "notes_on_the_results": {"notes": ["Band gap in mBJ, by VASP, on the structure that r²SCAN gave: 0.95 eV, indirect, from the zone-boundary point k = (0.5, 0.5, 0.5) to Γ. The least direct gap is 1.90 eV, at the zone-boundary point k = (0.5, 0.5, 0.5). Here k is in the reciprocal axes of the conventional cell.", "The potential's strength c, which follows from the cell's mean of |∇ρ|/ρ, is 1.38. Becke and Johnson's own potential has c = 1.", "Band gap in r²SCAN itself, by our DFT code in the ground state: 0.26 eV, indirect, from the zone-boundary point k = (0.5, 0.5, 0.5) to Γ."]}, "run_times": {"this_calculation": ["VASP, mBJ ground state and band-edge search (5 atoms, 320 k-points): 2.1 min on 16 vCPUs (AMD EPYC)."]}}